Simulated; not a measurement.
{"formula": "CuScSb2S5", "space_group": "Cmc2_1", "property": "point defect", "of": {"defect": "Sb vacancy", "site": ["Sb", "4a", 0, 0.3491, 0.7845]}, "method": {"name": "HSE06 supercell at one k-point, with the atoms held where r²SCAN+rVV10 left them after a search in PBEsol, and corrected for its size", "program": "VASP 6.6.1, with our DFT code for the band gap and the permittivities, and pydefect 0.10.1 for the correction"}, "notes": ["Charges from +3 to −3 were calculated, in a supercell of 54 atoms whose images lie 10.6 Å apart. There, at one mean-value k-point, away from Γ, VASP relaxed 35 defect structures with PBEsol, and then, with r²SCAN+rVV10, the best at each charge that the defect held. A relaxation stops, often at its first step in the second functional, once it is predicted to gain under 4 meV more in the first or 8 meV in the second, and that gain is counted. One that runs out of steps may have up to 50 meV left. The size correction (after Kumagai and Oba) uses a static permittivity of 13 to 40 by axis. Of two sites it is on the one that is lowest at a charge of −3, by 0.32 eV in PBEsol. Its other charges were started only there, and on another site its levels may differ.", "At a charge of −1 or above, the vacancy's holes can bond the anions around it in many ways. So further starting structures brought those anions together, or moved one towards the empty site. The most promising new structures, if any, were also relaxed in r²SCAN+rVV10, and count where it finds them clearly lower. A still lower one isn't ruled out.", "Only the nearest neighbours are listed, so longer bonds may be left out.", "The remaining notes are on the crystal's structure and ground state.", "r²SCAN+rVV10 puts Cu's and Ag's filled d levels too high, so such a compound's gap is typically 0.6 to 1.1 eV too narrow, and can close."], "caution": "Some of these results are doubtful; see the notes after them.", "values": {"host_band_gap_eV": 1.58, "stable_charges": null, "transition_levels": [{"charges": "+1/-1", "above_valence_band_eV": null, "below_conduction_band_eV": null}, {"charges": "-1/-3", "above_valence_band_eV": 0.75, "below_conduction_band_eV": 0.83}]}, "structure": {"cell": {"a": 3.777, "b": 17.925, "c": 11.718}, "sites": [["Cu", "4a", 0, 0.0737, 0], ["Sc", "4a", 0, 0.2997, 0.4495], ["Sb", "4a", 0, 0.3491, 0.7845], ["Sb", "4a", 0, 0.4123, 0.1866], ["S", "4a", 0, 0.0058, 0.163], ["S", "4a", 0, 0.1524, 0.4346], ["S", "4a", 0, 0.189, 0.0922], ["S", "4a", 0, 0.2115, 0.795], ["S", "4a", 0, 0.4412, 0.395]], "relaxed_in": "r²SCAN+rVV10", "starting_structure": "a calculated one from the Alexandria database"}, "ground_state": {"method": "r²SCAN+rVV10", "program": "our DFT code", "energy_above_hull_meV_per_atom": 16, "magnetic_order": "none"}, "notes_on_the_results": {"notes": ["VASP then ran HSE06 on five of the defect's structures and on the perfect cell, with the atoms held. Those are the states that were stable in r²SCAN or might become so, and the hybrid hasn't tested any other charge. The valence-band top is the perfect cell's highest level, moved by r²SCAN's step from its k-point to the true top, and the gap of 1.6 eV is HSE06's by our DFT code. These values leave out spin–orbit coupling, which narrows the ground state's gap by 0.02 eV.", "As the Fermi level rises through the gap, the defect's charge seems to go from +1 to −1, then −3. (+1/−1) isn't settled: at a charge of 0, its hole might trap itself in so polar a crystal, and no distortion that would trap it was calculated. Whatever that state's energy, the charges +1 and −1 cross 0.36 eV above the valence-band top and 1.22 eV below the conduction-band bottom, so the acceptor level is at least that deep. The charge of +1 may not be stable at all, since the state at a charge of 0 may lie lower. (−1/−3) lies 0.75 eV above the valence-band top and 0.83 eV below the conduction-band bottom. It takes more than one electron at once (negative U), and there the charge −2 lies 0.40 eV higher.", "Counting from the valence-band top, the study from r²SCAN+rVV10's energies, in the same gap, has (+1/−1) unsettled at 0.31 eV; (−1/−3) at 0.67 eV.", "At a charge of −3, its 3 nearest S (at first 2.47 to 2.58 Å away) move about 0.15 Å outwards. At a charge of −1, its 3 nearest S (at first 2.47 to 2.58 Å away) move by up to 0.4 Å outwards and 0.7 Å inwards, and two S have formed a bond of 2.09 Å. At a charge of +1, one S atom nearby moves 2.1 Å, into the empty site, and then has 2 S at 2.08 Å.", "These further numbers aren't settled. By HSE06's own states, at +1, 0, −1, −2 and −3, (0/−1) lies 0.49 eV inside the valence band."], "on_the_method": {"known_error": "This sort of defect wasn't checked systematically, but donors' levels deeper than 0.1 eV were 0.3 eV from measured ones on average, and anion vacancies' 0.5 eV."}}, "run_times": {"this_property": ["Our DFT code, r²SCAN single point, 2 runs (18 atoms): 16 s (24 k-points) and 47 s (120 k-points) on 4 vCPUs (AMD EPYC).", "Our DFT code, r²SCAN single point with band energies, 2 runs (18 atoms, 81 k-points): 16 s (bands at 16 k-points) and 26 s (bands at 86 k-points) on 16 vCPUs (AMD EPYC).", "Our DFT code, HSE06 single point with band energies (18 atoms, 60 k-points, bands at 2 k-points): 2.4 min on 32 vCPUs (Intel Xeon).", "Our DFT code, r²SCAN single point with band energies (18 atoms, 81 k-points, bands at 4 k-points): 25 s on 4 vCPUs (Intel Xeon).", "Our DFT code, r²SCAN DFPT Γ-point phonons, permittivity and Born charges with their ground state (18 atoms, 81 k-points, further k-points of its own for the field's response): 2.3 min on 16 vCPUs (Intel Xeon).", "pydefect, finite-size charge corrections, 44 runs: 2 to 4 s each on 4 vCPUs, summing to 1.8 min.", "Its runs, timed or not, include those on the perfect crystal, and the semilocal search for the defect's structures."]}}